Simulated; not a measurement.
{"formula": "V3O7(OH)", "space_group": "P2_1/m", "property": "relaxed structure and formation energy", "method": {"name": "r²SCAN+rVV10", "program": "dft", "known_error": "On layered crystals in our tests, it missed measured formation enthalpies by 0.08 eV per atom and volumes by 1.9% on average. Its competing phases and elements may have used any of our builds. Put on one zero, their energies agreed within 0.13 meV per atom in nine of ten, but about one magnetic run in fifty ended in another state."}, "notes": ["The hull is built from a list of measured and predicted phases of these elements, in the same method. Most of those were relaxed by a learned potential and then loosely by DFT, which in a few left the potential's cell as it was.", "In our tests the cohesive energies of 22 transition metals missed by 0.4 eV per atom on average, and a compound carries its elements' errors in proportion.", "A label such as V1 counts that element's sites, in the structure's order.", "The formation energy is relative to bcc V, O₂ molecules and H₂ molecules.", "Our list of phases has no other structure of this formula, so none was compared.", "In our tests on thirteen oxides of pentavalent V, the gap in r²SCAN was from 13% narrower than the measured one to 30% wider, and more often wider."], "values": {"formation_energy_eV_per_atom": -2.3, "energy_above_hull_meV_per_atom": 27, "cohesive_energy_eV_per_atom": 5.63, "band_gap_eV": 2.23, "gap_is_direct": false, "least_direct_gap_eV": 2.4, "density_g_per_cm3": 3.56, "volume_Å3_per_atom": 10.95, "magnetic_order": "none", "dimensions_of_bonding": 2, "is_polar": false, "nearest_neighbours_Å": {"O–H": 0.97, "V–O": 1.57}, "neighbours": {"V1": "6 O (1 at 1.57, 4 at 1.82 to 2.03 and 1 at 2.53 Å) [VO₆ octahedron, uneven bonds, angles 75 to 107°]", "V2": "6 O (4 at 1.59 to 1.88 and 2 at 2.20 to 2.22 Å) [VO₆ octahedron, uneven bonds, angles 73 to 106°]", "V3": "5 O (1 at 1.57 and 4 at 1.82 to 1.99 Å) [distorted VO₅ square pyramid; 1 more O at 2.58 Å]", "O1": "1 H at 0.97 Å and 2 V at 1.82 and 2.22 Å (V–O–V 108°)", "O2, O3 and O5": "1 V at 1.57 to 1.59 Å", "O4": "2 V at 1.76 and 1.82 Å (119° apart)", "O6 and O7": "3 V at 1.87 to 2.03 Å", "O8": "4 V (2 at 1.87, 1 at 2.20 and 1 at 2.53 Å, the nearest two 145° apart)", "H": "1 O at 0.97 Å, facing 2 O at 2.48 Å (O–H···O 113°)"}, "shortest_distances_of_other_pairs_Å": {"V–V": 3.05}, "lowest_mixture_of_other_formulas": [{"formula": "V2O5", "space_group": "P4/n", "share_of_atoms": 0.875, "formation_energy_eV_per_atom": -2.507, "structure_is_from": "our own calculations"}, {"formula": "H2O", "space_group": "R-3", "share_of_atoms": 0.125, "formation_energy_eV_per_atom": -1.067, "structure_is_from": "the Materials Project"}], "energy_above_that_mixture_meV_per_atom": 27}, "structure": {"cell": {"a": 6.379, "b": 3.558, "c": 11.952, "beta": 104.4}, "sites": [["V", "2e", 0.1499, 0.25, 0.4197], ["V", "2e", 0.2589, 0.25, 0.6851], ["V", "2e", 0.3003, 0.25, 0.9634], ["O", "2e", 0.0938, 0.25, 0.8279], ["O", "2e", 0.171, 0.25, 0.0589], ["O", "2e", 0.279, 0.25, 0.3238], ["O", "2e", 0.3498, 0.25, 0.5578], ["O", "2e", 0.4709, 0.25, 0.789], ["O", "2e", 0.6133, 0.25, 0.0435], ["O", "2e", 0.8383, 0.25, 0.3252], ["O", "2e", 0.9314, 0.25, 0.5701], ["H", "2e", 0.9397, 0.25, 0.8237]], "relaxed_in": "r²SCAN+rVV10", "before_relaxation": {"source": "a calculated one from the Open Quantum Materials Database", "space_group": "P2_1/m", "cell": {"a": 6.178, "b": 3.622, "c": 11.649, "beta": 103.27}, "sites": [["V", "2e", 0.1467, 0.25, 0.4178], ["V", "2e", 0.2637, 0.25, 0.687], ["V", "2e", 0.3005, 0.25, 0.9638], ["O", "2e", 0.0864, 0.25, 0.8252], ["O", "2e", 0.1621, 0.25, 0.0642], ["O", "2e", 0.2776, 0.25, 0.3138], ["O", "2e", 0.3641, 0.25, 0.555], ["O", "2e", 0.4847, 0.25, 0.795], ["O", "2e", 0.6173, 0.25, 0.0456], ["O", "2e", 0.8286, 0.25, 0.3245], ["O", "2e", 0.9345, 0.25, 0.5707], ["H", "2e", 0.9254, 0.25, 0.819]]}}, "notes_on_the_results": {"notes": ["DFT reaches this structure both by itself and after a learned potential has taken the relaxation's first steps. No distortion of lower symmetry was looked for, except any that an order of spins or orbitals brings, so the crystal may be unstable against one.", "Through its 6 O, V1 shares edges with 5 V, and corners with 2 V (V–O–V 145°). Through its 6 O, V2 shares edges with 3 V, and corners with 3 V (V–O–V 108 to 143°). Through its 5 O, V3 shares edges with 2 V, and corners with 3 V (V–O–V 108 to 144°).", "The strongest bonds, judged by their lengths, form layers, and the shortest contact between those is O–H at 2.48 Å. Between atoms other than H it is O–O at 2.89 Å.", "The V₂O₅ in the mixture lies 13 meV per atom below a measured form, which is in space group Pmmn (COD 2020756).", "The relaxed crystal is itself among the listed phases, one from OQMD.", "No moments survive from a start with parallel spins.", "The band gap is indirect, from a point near k = (0.5, 0.45, −0.48) to the zone-boundary point k = (0.5, 0, 0). The least direct gap lies at the zone-boundary point k = (0.5, 0, −0.5). Here k is in the reciprocal axes of the conventional cell."]}, "run_times": {"relaxation_and_ground_state": ["The learned potential PET-OMat, first guess at the structure, which DFT may not use (24 atoms): 16 s on 4 vCPUs (Intel Xeon).", "r²SCAN+rVV10 single point, 2 runs (24 atoms, 40 k-points, spin-polarised): 27 to 32 s each on 4 vCPUs (AMD EPYC).", "r²SCAN+rVV10 relaxation, 2 runs (24 atoms): 20 s (30 k-points, 11 steps) and 35 s (40 k-points, 12 steps) on 4 vCPUs.", "r²SCAN+rVV10 relaxation, 3 runs (24 atoms): from 7 s (40 k-points, 2 steps) to 12 s (24 k-points, 3 steps) on 16 vCPUs (AMD EPYC), summing to 28 s.", "r²SCAN+rVV10 single point with band energies (24 atoms, 40 k-points, bands at 101 k-points): 8 s on 16 vCPUs (AMD EPYC).", "r²SCAN+rVV10 single point with band energies (24 atoms, 40 k-points, bands at 47 k-points): 12 s on 4 vCPUs (Intel Xeon 6975P-C).", "Together these used 19 vCPU-minutes."]}}